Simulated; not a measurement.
{"material": "GaN/Al₀.₅Ga₀.₅N on Al₀.₁₈₇₅Ga₀.₈₁₂₅N(0001)", "family": "junctions of wurtzite nitrides and oxides", "design": {"substrate": "Al0.1875Ga0.8125N", "face": "0001", "first": "GaN", "second": "Al0.5Ga0.5N"}, "junction": "GaN/Al₀.₅Ga₀.₅N on Al₀.₁₈₇₅Ga₀.₈₁₂₅N(0001)", "substrate": "Al0.1875Ga0.8125N", "face": "0001", "method": "VASP. Each layer is strained to the substrate's lattice and relaxed in r²SCAN+rVV10. Its band edges are HSE06's, plus the shift that spin–orbit coupling gives the valence edge in r²SCAN. A superlattice of the two, relaxed in r²SCAN, lines them up. An alloy's conduction edge is the centre of its lowest unfolded valley.", "check_against_measurements": {"summary": "Against ten measured wurtzite junctions, all with GaN or ZnO as one side, changes in the barrier for holes were worse than predicting none. That comes from ScAlN on GaN, which missed a second-hand value (Jin et al., 2020, as quoted by Lonergan et al., 2026) by 0.79 eV. Our DFT code gives the same barrier within 0.01, and the cause is unchecked. Scandium was left out of these rules after that was seen. The other nine missed by 0.07 on average, where their measured barriers average only 0.11 and none is over 0.25, so they miss the bar too. Of four barriers for electrons, two came out at about half the measured value, and one at over twice it. Larger barriers are unchecked, and the gaps weren't scored.", "properties": {"barrier for electrons": {"bar": "missed, with only four measured junctions against the six needed, which were 0.18 eV off on barriers that average 0.33", "least_change_taken_as_resolved": "0.35 eV"}, "barrier for holes": {"bar": "missed, with an error in a change of 0.25 eV, or 0.09 without one junction with scandium, where predicting no change has 0.17 and the bar is half of that", "least_change_taken_as_resolved": "0.35 eV"}}, "failed": {"barrier for holes, counting one junction with scandium, which was then left out of the family": "an error in a change of 0.25 eV, against a bar of 0.09 and 0.17 for predicting no change"}}, "limits": "The atoms are at rest and the interfaces abrupt. Each layer is taken as coherent and uniform, whether or not it could be grown so. This method's gaps are mostly too small, by up to about 0.3 eV in cubic III–V compounds, 0.5 in cubic II–VI ones and 0.9 in ZnO, so it can close a narrow gap that is really open. On this polar face the layers' polarisation gives them fields. The barriers are the steps at the interfaces, without those. An alloy's small cell can split its top valence bands without any strain, which lifts its valence edge. The small cell also mixes the valleys, so the conduction edge can lie 0.3 eV above the cell's lowest level, and is then uncertain by about 0.1. The line-up is the mean over two cuts of the alloy's cell, of which the first is shown.", "definition": "A barrier is the step in energy that a carrier meets in passing from the first layer into the second, as the mean of the superlattice's two interfaces. For electrons it is the second layer's conduction edge less the first's, and for holes the first layer's valence edge less the second's.", "barriers_eV": {"HSE06": {"electrons": 0.57, "holes": 0.381}, "HSE06 with spin–orbit coupling": {"electrons": 0.57, "holes": 0.381}}, "alignment_as_calculated": "of type I, with both carriers in the first layer", "fields_along_0001_in_the_superlattices_layers_MV_per_cm": [-2.3, 2.1], "first_layer": {"material": "GaN", "cell": "four atoms", "unstrained_a_by_Vegards_law_A": 3.182, "mean_strain_in_plane_percent": -0.47, "strain_along_growth_axis_percent": 0.22, "mean_tensile_stress_in_plane_GPa": -2.1, "mean_bond_lengths_A": {"Ga–N": 1.942}, "band_gap_eV": {"HSE06": 3.253, "HSE06 with spin–orbit coupling": 3.251}, "HSE06_valleys_above_conduction_edge_eV": {"Γ": [0.0], "U": [2.14, 2.14, 2.14], "K": [3.01], "M": [3.18, 3.18, 3.18]}, "r2SCAN_splitting_of_top_two_valence_bands_eV": 0.004, "structure_before_relaxing": {"cell_A": [[3.167, 0.0, 0.0], [-1.584, 2.743, 0.0], [0.0, 0.0, 5.196]], "symbols": ["Ga", "N", "Ga", "N"], "positions_A": [[-0.0, 1.828, 1.299], [-0.0, 1.828, 3.247], [1.584, 0.914, 3.897], [1.584, 0.914, 0.649]]}, "structure_after_relaxing": {"cell_A": [[3.167, 0.0, 0.0], [-1.584, 2.743, 0.0], [0.0, 0.0, 5.192]], "symbols": ["Ga", "N", "Ga", "N"], "positions_A": [[0.0, 1.828, 1.297], [-0.0, 1.828, 3.246], [1.583, 0.914, 3.893], [1.584, 0.914, 0.65]]}}, "second_layer": {"material": "Al0.5Ga0.5N", "cell": "one special quasirandom structure of 32 atoms", "unstrained_a_by_Vegards_law_A": 3.142, "mean_strain_in_plane_percent": 0.8, "strain_along_growth_axis_percent": -0.26, "mean_tensile_stress_in_plane_GPa": 3.9, "mean_bond_lengths_A": {"Al–N": 1.901, "Ga–N": 1.952}, "band_gap_eV": {"HSE06": 4.205, "HSE06 with spin–orbit coupling": 4.202}, "HSE06_valleys_above_conduction_edge_eV": {"Γ": [0.0], "U": [1.56, 1.57, 1.57], "K": [2.14], "M": [2.27, 2.29, 2.31]}, "r2SCAN_splitting_of_top_two_valence_bands_by_strain_and_the_cells_low_symmetry_eV": 0.037, "structure_before_relaxing": {"cell_A": [[6.334, 0.0, 0.0], [-3.167, 5.485, 0.0], [0.0, 0.0, 10.104]], "symbols": ["Al", "N", "Al", "N", "Ga", "N", "Ga", "N", "Al", "N", "Al", "N", "Ga", "N", "Ga", "N", "Al", "N", "Ga", "N", "Al", "N", "Ga", "N", "Ga", "N", "Al", "N", "Ga", "N", "Al", "N"], "positions_A": [[-0.0, 1.828, 1.263], [-0.0, 1.828, 3.157], [1.584, 0.914, 3.789], [1.584, 0.914, 0.631], [-0.0, 1.828, 6.315], [-0.0, 1.828, 8.209], [1.584, 0.914, 8.841], [1.584, 0.914, 5.683], [-1.584, 4.571, 1.263], [-1.584, 4.571, 3.157], [-0.0, 3.657, 3.789], [-0.0, 3.657, 0.631], [-1.584, 4.571, 6.315], [-1.584, 4.571, 8.209], [-0.0, 3.657, 8.841], [-0.0, 3.657, 5.683], [3.167, 1.828, 1.263], [3.167, 1.828, 3.157], [4.75, 0.914, 3.789], [4.75, 0.914, 0.631], [3.167, 1.828, 6.315], [3.167, 1.828, 8.209], [4.75, 0.914, 8.841], [4.75, 0.914, 5.683], [1.584, 4.571, 1.263], [1.584, 4.571, 3.157], [3.167, 3.657, 3.789], [3.167, 3.657, 0.631], [1.584, 4.571, 6.315], [1.584, 4.571, 8.209], [3.167, 3.657, 8.841], [3.167, 3.657, 5.683]]}, "structure_after_relaxing": {"cell_A": [[6.334, 0.0, 0.0], [-3.167, 5.485, 0.0], [0.0, 0.0, 10.126]], "symbols": ["Al", "N", "Al", "N", "Ga", "N", "Ga", "N", "Al", "N", "Al", "N", "Ga", "N", "Ga", "N", "Al", "N", "Ga", "N", "Al", "N", "Ga", "N", "Ga", "N", "Al", "N", "Ga", "N", "Al", "N"], "positions_A": [[0.003, 1.827, 1.272], [0.034, 1.846, 3.166], [1.587, 0.915, 3.755], [1.585, 0.912, 0.712], [0.009, 1.83, 6.294], [0.005, 1.829, 8.241], [1.59, 0.916, 8.871], [1.623, 0.932, 5.658], [-1.59, 4.569, 1.27], [-1.589, 4.571, 3.176], [-0.006, 3.656, 3.755], [-0.037, 3.637, 0.7], [-1.586, 4.572, 6.295], [-1.619, 4.555, 8.254], [-0.005, 3.659, 8.87], [-0.002, 3.659, 5.647], [3.164, 1.835, 1.263], [3.131, 1.853, 3.153], [4.745, 0.921, 3.774], [4.749, 0.956, 0.694], [3.159, 1.834, 6.303], [3.16, 1.87, 8.207], [4.742, 0.921, 8.856], [4.714, 0.934, 5.726], [1.593, 4.566, 1.263], [1.588, 4.532, 3.213], [3.173, 3.652, 3.771], [3.207, 3.634, 0.633], [1.587, 4.562, 6.304], [1.617, 4.55, 8.269], [3.171, 3.65, 8.857], [3.17, 3.614, 5.664]]}}, "superlattice_before_relaxing": {"cell_A": [[6.334, 0.0, 0.0], [-3.167, 5.485, 0.0], [0.0, 0.0, 30.765]], "symbols": ["Ga", "N", "Ga", "N", "Ga", "N", "Ga", "N", "Ga", "N", "Ga", "N", "Ga", "N", "Ga", "N", "Ga", "N", "Ga", "N", "Ga", "N", "Ga", "N", "Ga", "N", "Ga", "N", "Ga", "N", "Ga", "N", "Ga", "N", "Ga", "N", "Ga", "N", "Ga", "N", "Ga", "N", "Ga", "N", "Ga", "N", "Ga", "N", "Al", "N", "Al", "N", "Ga", "N", "Ga", "N", "Al", "N", "Al", "N", "Ga", "N", "Ga", "N", "Al", "N", "Ga", "N", "Al", "N", "Ga", "N", "Ga", "N", "Al", "N", "Ga", "N", "Al", "N", "Al", "N", "Al", "N", "Al", "N", "Al", "N", "Al", "N", "Ga", "N", "Ga", "N", "Al", "N"], "positions_A": [[0.0, 1.828, 1.297], [-0.0, 1.828, 3.246], [1.583, 0.914, 3.893], [1.584, 0.914, 0.65], [0.0, 1.828, 6.489], [-0.0, 1.828, 8.439], [1.583, 0.914, 9.085], [1.584, 0.914, 5.843], [0.0, 1.828, 11.681], [-0.0, 1.828, 13.631], [1.583, 0.914, 14.277], [1.584, 0.914, 11.035], [-1.583, 4.571, 1.297], [-1.584, 4.571, 3.246], [-0.0, 3.657, 3.893], [0.0, 3.657, 0.65], [-1.583, 4.571, 6.489], [-1.584, 4.571, 8.439], [-0.0, 3.657, 9.085], [0.0, 3.657, 5.843], [-1.583, 4.571, 11.681], [-1.584, 4.571, 13.631], [-0.0, 3.657, 14.277], [0.0, 3.657, 11.035], [3.167, 1.828, 1.297], [3.167, 1.828, 3.246], [4.75, 0.914, 3.893], [4.75, 0.914, 0.65], [3.167, 1.828, 6.489], [3.167, 1.828, 8.439], [4.75, 0.914, 9.085], [4.75, 0.914, 5.843], [3.167, 1.828, 11.681], [3.167, 1.828, 13.631], [4.75, 0.914, 14.277], [4.75, 0.914, 11.035], [1.584, 4.571, 1.297], [1.584, 4.571, 3.246], [3.167, 3.657, 3.893], [3.167, 3.657, 0.65], [1.584, 4.571, 6.489], [1.584, 4.571, 8.439], [3.167, 3.657, 9.085], [3.167, 3.657, 5.843], [1.584, 4.571, 11.681], [1.584, 4.571, 13.631], [3.167, 3.657, 14.277], [3.167, 3.657, 11.035], [0.003, 1.827, 16.848], [0.034, 1.846, 18.743], [1.587, 0.915, 19.332], [1.585, 0.912, 16.288], [0.009, 1.83, 21.87], [0.005, 1.829, 23.818], [1.59, 0.916, 24.447], [1.623, 0.932, 21.234], [-1.59, 4.569, 16.846], [-1.589, 4.571, 18.753], [-0.006, 3.656, 19.332], [-0.037, 3.637, 16.276], [-1.586, 4.572, 21.871], [-1.619, 4.555, 23.83], [-0.005, 3.659, 24.447], [-0.002, 3.659, 21.223], [3.164, 1.835, 16.839], [3.131, 1.853, 18.729], [4.745, 0.921, 19.351], [4.749, 0.956, 16.27], [3.159, 1.834, 21.879], [3.16, 1.87, 23.783], [4.742, 0.921, 24.433], [4.714, 0.934, 21.303], [1.593, 4.566, 16.839], [1.588, 4.532, 18.79], [3.173, 3.652, 19.347], [3.207, 3.634, 16.209], [1.587, 4.562, 21.881], [1.617, 4.55, 23.845], [3.171, 3.65, 24.434], [3.17, 3.614, 21.24], [0.003, 1.827, 26.974], [0.034, 1.846, 28.868], [1.587, 0.915, 29.457], [1.585, 0.912, 26.414], [-1.59, 4.569, 26.972], [-1.589, 4.571, 28.878], [-0.006, 3.656, 29.457], [-0.037, 3.637, 26.402], [3.164, 1.835, 26.965], [3.131, 1.853, 28.855], [4.745, 0.921, 29.477], [4.749, 0.956, 26.396], [1.593, 4.566, 26.965], [1.588, 4.532, 28.915], [3.173, 3.652, 29.473], [3.207, 3.634, 26.335]]}, "superlattice_after_relaxing": {"cell_A": [[6.334, 0.0, 0.0], [-3.167, 5.485, 0.0], [0.0, 0.0, 30.765]], "symbols": ["Ga", "N", "Ga", "N", "Ga", "N", "Ga", "N", "Ga", "N", "Ga", "N", "Ga", "N", "Ga", "N", "Ga", "N", "Ga", "N", "Ga", "N", "Ga", "N", "Ga", "N", "Ga", "N", "Ga", "N", "Ga", "N", "Ga", "N", "Ga", "N", "Ga", "N", "Ga", "N", "Ga", "N", "Ga", "N", "Ga", "N", "Ga", "N", "Al", "N", "Al", "N", "Ga", "N", "Ga", "N", "Al", "N", "Al", "N", "Ga", "N", "Ga", "N", "Al", "N", "Ga", "N", "Al", "N", "Ga", "N", "Ga", "N", "Al", "N", "Ga", "N", "Al", "N", "Al", "N", "Al", "N", "Al", "N", "Al", "N", "Al", "N", "Ga", "N", "Ga", "N", "Al", "N"], "positions_A": [[0.008, 1.832, 1.278], [0.004, 1.83, 3.235], [1.583, 0.913, 3.882], [1.584, 0.913, 0.605], [-0.001, 1.828, 6.478], [-0.001, 1.829, 8.438], [1.583, 0.915, 9.08], [1.583, 0.914, 5.839], [0.001, 1.828, 11.684], [0.002, 1.827, 13.642], [1.583, 0.913, 14.294], [1.583, 0.915, 11.038], [-1.583, 4.572, 1.272], [-1.583, 4.572, 3.232], [-0.0, 3.657, 3.879], [-0.003, 3.656, 0.61], [-1.584, 4.571, 6.481], [-1.584, 4.571, 8.44], [0.001, 3.657, 9.082], [-0.001, 3.657, 5.837], [-1.584, 4.573, 11.682], [-1.583, 4.574, 13.638], [-0.005, 3.656, 14.286], [0.001, 3.657, 11.042], [3.159, 1.831, 1.28], [3.163, 1.829, 3.237], [4.751, 0.914, 3.871], [4.75, 0.916, 0.668], [3.168, 1.828, 6.478], [3.168, 1.829, 8.437], [4.75, 0.914, 9.082], [4.751, 0.914, 5.832], [3.166, 1.828, 11.685], [3.165, 1.827, 13.642], [4.751, 0.918, 14.29], [4.75, 0.914, 11.043], [1.583, 4.562, 1.275], [1.583, 4.568, 3.234], [3.167, 3.657, 3.879], [3.17, 3.655, 0.615], [1.583, 4.572, 6.478], [1.583, 4.572, 8.437], [3.166, 3.657, 9.082], [3.168, 3.657, 5.837], [1.583, 4.571, 11.689], [1.583, 4.572, 13.652], [3.171, 3.656, 14.286], [3.166, 3.657, 11.042], [0.004, 1.829, 16.838], [0.035, 1.847, 18.734], [1.588, 0.915, 19.335], [1.583, 0.912, 16.265], [0.009, 1.829, 21.88], [0.005, 1.828, 23.825], [1.591, 0.916, 24.458], [1.623, 0.933, 21.235], [-1.585, 4.573, 16.843], [-1.585, 4.572, 18.748], [-0.006, 3.655, 19.338], [-0.038, 3.637, 16.247], [-1.586, 4.572, 21.878], [-1.62, 4.555, 23.835], [-0.006, 3.659, 24.457], [-0.001, 3.658, 21.226], [3.163, 1.83, 16.833], [3.131, 1.85, 18.722], [4.746, 0.922, 19.352], [4.751, 0.956, 16.252], [3.16, 1.834, 21.883], [3.161, 1.871, 23.786], [4.742, 0.922, 24.447], [4.715, 0.934, 21.303], [1.584, 4.569, 16.838], [1.585, 4.532, 18.786], [3.173, 3.651, 19.343], [3.205, 3.638, 16.243], [1.589, 4.561, 21.889], [1.618, 4.55, 23.852], [3.171, 3.65, 24.444], [3.17, 3.613, 21.236], [0.004, 1.829, 26.987], [0.036, 1.849, 28.876], [1.583, 0.913, 29.473], [1.586, 0.912, 26.423], [-1.589, 4.568, 26.986], [-1.587, 4.57, 28.889], [-0.007, 3.654, 29.482], [-0.037, 3.637, 26.408], [3.164, 1.836, 26.983], [3.131, 1.853, 28.874], [4.75, 0.92, 29.49], [4.749, 0.956, 26.408], [1.591, 4.564, 26.979], [1.586, 4.529, 28.927], [3.173, 3.655, 29.49], [3.207, 3.633, 26.344]]}, "run_times": ["r²SCAN+rVV10 relaxation of a strained layer in VASP, 2 runs (4 to 32 atoms): 107 to 1,003 s each on 16 vCPUs (AMD EPYC).", "r²SCAN and HSE06 levels of a strained layer in VASP, 2 runs (4 to 32 atoms): 288 to 1,977 s each on 16 vCPUs (AMD EPYC, Intel Xeon).", "r²SCAN levels of a strained layer, without and with spin–orbit coupling, in VASP, 2 runs (4 to 32 atoms): 58 to 559 s each on 16 vCPUs (AMD EPYC).", "r²SCAN relaxation of the superlattice in VASP, 2 runs (96 atoms): 797 to 1,347 s each on 60 vCPUs (Intel Xeon)."]}